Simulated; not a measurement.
{"formula": "Na4SnO4", "space_group": "P-1", "property": "band gap", "method": {"name": "HSE06, without phonons or spin–orbit coupling, but for the values that name the coupling", "program": "dft", "known_error": "In our tests on 31 oxides and halides of Zn, Cd, Ga, In, Ge, Sn or Sb, HSE06's gap was nearly always narrower than the measured one, by 0.55 eV on average."}, "notes": ["The change that spin–orbit coupling makes to the gap is from HSE06 made self-consistent with it."], "structure": {"cell": {"a": 5.859, "b": 5.871, "c": 8.818, "alpha": 82.22, "beta": 71.16, "gamma": 68.53}, "sites": [["Na", "2i", 0.0195, 0.2644, 0.4359], ["Na", "2i", 0.112, 0.7205, 0.1956], ["Na", "2i", 0.255, 0.2433, 0.0076], ["Na", "2i", 0.4379, 0.2485, 0.596], ["Sn", "2i", 0.3405, 0.7212, 0.7648], ["O", "2i", 0.1244, 0.517, 0.8045], ["O", "2i", 0.2012, 0.986, 0.6201], ["O", "2i", 0.3221, 0.4797, 0.372], ["O", "2i", 0.3506, 0.8401, 0.9573]], "relaxed_in": "r²SCAN", "starting_structure": "a measured one from the Crystallography Open Database"}, "values": {"band_gap_eV": 3.77, "gap_type": "direct", "valence_top_at": "Γ", "conduction_bottom_at": "Γ", "least_direct_gap_eV": 3.77, "band_gap_with_spin_orbit_eV": 3.77, "least_direct_gap_with_spin_orbit_eV": 3.77}, "ground_state": {"method": "r²SCAN", "program": "dft", "energy_above_hull_meV_per_atom": 26, "band_gap_eV": 2.75, "band_gap_with_spin_orbit_eV": 2.75, "magnetic_order": "none"}, "run_times": {"this_property": ["HSE06 single point with band energies, 2 runs (18 atoms): 15 s (18 k-points, bands at 1 k-point) and 24 s (40 k-points, bands at 6 k-points) on 16 vCPUs (AMD EPYC).", "HSE06+SOC single point with band energies (18 atoms, 18 k-points, bands at 1 k-point): 2.2 min on 16 vCPUs (AMD EPYC).", "Together these used 45 vCPU-minutes."]}}